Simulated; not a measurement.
{"formula": "Pt2InBi", "space_group": "P-6m2", "property": "electric field gradients and quadrupole couplings", "method": {"name": "r²SCAN", "program": "dft", "known_error": "These runs use's own PAW data, which differ from the ground state's."}, "notes": ["Spin–orbit coupling is left out, which can move the gradients at and beside Pt, In and Bi. In our tests it moved some heavy elements' by next to nothing, and Bi's in Bi₂Se₃ by over half.", "We haven't compared a gradient at Pt with measurement, so the known error doesn't cover it."], "caution": "Some of these results are doubtful; see the notes after them.", "structure": {"cell": {"a": 4.247, "c": 5.517}, "sites": [["Pt", "2g", 0, 0, 0.2444], ["In", "1c", "1/3", "2/3", 0], ["Bi", "1f", "2/3", "1/3", 0.5]], "relaxed_in": "r²SCAN", "starting_structure": "a calculated one, made by putting other elements into a structure from the Materials Project or the Crystallography Open Database and relaxing it with the learned potential PET-OMat"}, "values": {"sites": {"Pt": {"Vzz_1e21_V_per_m2": -22.7, "asymmetry": 0.0}, "In": {"Vzz_1e21_V_per_m2": 8.01, "asymmetry": 0.0, "isotope": "115In", "quadrupole_coupling_size_MHz": 149, "highest_NQR_line_MHz": 24.9}, "Bi": {"Vzz_1e21_V_per_m2": 9.37, "asymmetry": 0.0, "Vzz_axis": "along c", "isotope": "209Bi", "quadrupole_coupling_size_MHz": 95.6, "highest_NQR_line_MHz": 15.9}}}, "ground_state": {"method": "r²SCAN", "program": "dft", "energy_above_hull_meV_per_atom": 10, "magnetic_order": "none"}, "notes_on_the_results": {"notes": ["The gradients are for atoms at rest. Vzz is the tensor's principal value of largest size. A coupling is the size of eQVzz/h, for the isotope's tabulated quadrupole moment Q (Stone, IAEA, INDC(NDS)-0833, 2021, and for Bi arXiv:2503.19488).", "By Löwdin's projections in the DFT code, Bi's p orbital along the axis of Vzz holds 0.96 electrons, and the two across it 1.03 each on average. These counts move charge from anions to cations, so they compare only between sites with like neighbours, and to about 0.03 electron. In our tests an imbalance of under 0.2 electron followed the gradient poorly.", "The gradient at Pt is what is left of large parts that cancel.", "At Pt and In, a coarser mesh of k-points may change the gradient by up to a quarter, or by 0.04 × 10²¹ V/m² where it is small."]}, "run_times": {"this_property": ["r²SCAN single point with electric field gradients (4 atoms, 13,520 k-points): 82 s on 4 vCPUs (Intel Xeon).", "r²SCAN single point with electric field gradients on a coarser k-mesh as a check (4 atoms, 5,415 k-points): 36 s on 4 vCPUs (Intel Xeon).", "r²SCAN single point (4 atoms, 3,072 k-points): 28 s on 4 vCPUs (AMD EPYC).", "Together these used 9.7 vCPU-minutes."]}}